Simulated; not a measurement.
{"formula": "Sr4PdAg2", "space_group": "C2/m", "property": "optical response and colour of a metal", "method": {"name": "r²SCAN", "program": "dft", "known_error": "In our tests on 21 metals, its reflectance near 633 nm missed the measured one by 4 percentage points in the median, but by 19 to 28 in copper, TiN and AuAl₂, and in an earlier test by 38 in VN."}, "notes": ["The spectrum is that of independent particles, without local fields or spin–orbit coupling. The free electrons' damping isn't calculated, but taken as 0.1 eV. The transitions between bands are smeared by 0.1 eV, and their lifetimes, which would smooth peaks and dips, are left out.", "A reflectance is a flat surface's at normal incidence, and the colour is that of its mirror reflection in daylight. They and ε are means over polarisations. The film is free-standing and has that mean ε, and the sunlight is AM1.5G. The sphere is far smaller than the wavelength, and a value for a range is a mean over photon energy.", "r²SCAN puts the filled d bands of Ag too high, so any transitions from them begin too low, in a true metal by some tenths of an eV.", "The lowest plasmon is taken as the first energy at which ε₁ rises through zero with an ε₂ under 2, or under 5 if that zero is sharp. The strongest peak of energy loss can lie far higher."], "structure": {"cell": {"a": 16.205, "b": 4.64, "c": 6.674, "beta": 103.23}, "sites": [["Sr", "4i", 0.1536, 0, 0.8145], ["Sr", "4i", 0.4169, 0, 0.7297], ["Pd", "2a", 0, 0, 0], ["Ag", "4i", 0.2361, 0, 0.3704]], "relaxed_in": "r²SCAN", "starting_structure": "a calculated one from the Alexandria database"}, "values": {"unscreened_plasma_energy_of_free_electrons_eV": 3.0, "least_unscreened_plasma_energy_over_polarisations_eV": 2.57, "polarisation_of_plasmon_and_onset": "in the direction in which the crystal conducts best", "lowest_plasmon_eV": 6.3, "interband_onset_eV": null, "reflectance_percent": {"450 nm": 52, "550 nm": 59, "633 nm": 62, "650 nm": 63}, "permittivity_at_633_nm": {"ε1": -7.1, "ε2": 8.6}, "interband_ε2": {"0.5 eV": 54, "0.75 eV": 37, "1 eV": 30, "1.25 eV": 23, "1.5 eV": 16, "2 eV": 8.1, "3 eV": 3.6, "5 eV": 2.5}, "plasmonic_quality_−ε1/ε2_at_633_nm": 0.83, "colour_CIELAB": {"L*": 81, "a*": 0, "b*": 6, "C*": 6}, "sunlight_absorbed_by_an_opaque_piece_percent": 37, "daylight_through_a_10_nm_film_percent": 48, "width_of_hyperbolic_range_eV": 0.0, "absorption_of_a_small_sphere_in_water_um2_per_um3": {"400 to 700 nm": 47, "700 to 1350 nm": 6.9}, "mean_interband_ε2_from_800_to_2500_nm": 30}, "ground_state": {"method": "r²SCAN", "program": "dft", "energy_above_hull_meV_per_atom": 36, "magnetic_order": "none"}, "notes_on_the_results": {"notes": ["The free electrons' plasma energy is 3.00 eV (3.3 along b, 3.1 at 26° from c and 2.6 at 40° from a). The plasmon is given for light polarised in the direction in which the crystal conducts best. That polarisation's ε₁ first rises through zero at 4.14 eV, but with an ε₂ of 2.7 that is too damped to count as a plasmon. With such a loss a zero counts only if its width is under a fifth of its energy, and this one's width is more than that energy. The lowest zero that is sharp, or has little loss, is the plasmon at 6.30 eV.", "For light polarised in the direction in which the crystal conducts best, the ε₂ of the transitions between bands is already over 1 at 0.3 eV, the lowest energy that is looked at, so no onset is given. A clear window, in which it stays under 1 just above the plasmon, is looked for only where the plasmon lies under 5 eV.", "At 633 nm, by axis, ε is −8.7 + 7.8i along b, −7.5 + 7.9i at 43° from a and −5.2 + 10i at 30° from c. Depending on the polarisation, the reflectance runs from 56 to 68%, a contrast of 12 points.", "Between 0.5 and 5 eV, a small sphere of it in water absorbs with its most prominent peak at 3.46 eV, where its cross-section for each volume is 93 μm² per μm³ and ε is −2.3 + 2.9i for the polarisation that absorbs most. The sphere's plasmon needs ε₁ near −3.5 and a small ε₂.", "From 4.31 eV to 5.99 eV, ε₁ is negative for one polarisation and positive for another, and that is the widest of several such stretches. But to count as hyperbolic it has to be larger in size than ε₂ in both, and no such range is 0.05 eV wide. Within that stretch it comes nearest at 5.62 eV, where ε is −0.60 + 2.7i along b and 0.61 + 2.7i along a."]}, "run_times": {"this_property": ["r²SCAN single point with independent-particle optics (7 atoms, 280 k-points, 140-point k-mesh for the optics, 139 bands, k·p interpolation between the k-points): 3.9 min on 4 vCPUs (AMD EPYC)."]}}